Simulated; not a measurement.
{"series": "Exchange of Br in ZrBr4 with a co-reactant, in the gas", "what_changes": "the co-reactant", "about": "These values are gathered from the members' own records, and the series may have further members that aren't given here. A pair of members is compared in the methods that have both. The methods disagree on it if two put it in opposite orders, each by more than any stated margin, and it's otherwise too close to tell if one is within that margin. Signs are counted likewise. A percentage is null where the mean size is within the margin. Agreement between methods doesn't show that they're right.", "quantities": [{"quantity": "the reaction's enthalpy at 298 K, in kJ/mol", "methods_and_checks": ["Single points, in Gaussian bases, on PBE0-D3(BJ) structures, with shared vibrational and spin–orbit terms. CCSD(T) is in a triple-zeta basis, with MP2's correction to quadruple zeta. A member may never have been made. The check that follows covers only the members that are marked as within it. On 30 measured exchange enthalpies (nearly all the mean, per ligand, of replacing all of a centre's halides, methyls or hydrides with HF or water), ωB97M-V is off by a mean of 5 kJ/mol (11%), and passes the marks that were set beforehand."], "members": [{"member": "HF, which leaves F on the centre and gives H–Br", "ωB97M-V": -26.5, "PBE0-D3(BJ)": -15.1, "r²SCAN-D4": -23.8, "ωB97M(2)": -18.0, "CCSD(T)": -13.1}, {"member": "NH3, which leaves NH2 on the centre and gives H–Br", "ωB97M-V": 73.0, "PBE0-D3(BJ)": 80.4, "r²SCAN-D4": 81.0, "ωB97M(2)": 81.1, "CCSD(T)": 78.3}, {"member": "H2O, which leaves OH on the centre and gives H–Br", "ωB97M-V": 6.9, "PBE0-D3(BJ)": 19.1, "r²SCAN-D4": 15.9, "ωB97M(2)": 15.1, "CCSD(T)": 15.9}, {"member": "H2S, which leaves SH on the centre and gives H–Br", "ωB97M-V": 64.7, "PBE0-D3(BJ)": 62.9, "r²SCAN-D4": 64.2, "ωB97M(2)": 67.5, "CCSD(T)": 65.5}], "agreement": {"margin": 4.0, "all methods": {"on_each_member's_sign": {"agree": 4, "disagree": 0}, "on_each_pair's_order": {"agree": 6, "disagree": 0}}, "PBE0-D3(BJ) against ωB97M-V": {"on_each_member's_sign": {"agree": 4, "disagree": 0}, "on_each_pair's_order": {"agree": 6, "disagree": 0}, "mean_difference": 7.3, "mean_absolute_difference_as_percent_of_the_mean_size": 19.2, "mean_absolute_difference_in_changes_between_members_as_percent_of_their_mean_size": 12.9}, "r²SCAN-D4 against ωB97M-V": {"on_each_member's_sign": {"agree": 4, "disagree": 0}, "on_each_pair's_order": {"agree": 6, "disagree": 0}, "mean_difference": 4.8, "mean_absolute_difference_as_percent_of_the_mean_size": 11.8, "mean_absolute_difference_in_changes_between_members_as_percent_of_their_mean_size": 9.5}, "ωB97M(2) against ωB97M-V": {"on_each_member's_sign": {"agree": 4, "disagree": 0}, "on_each_pair's_order": {"agree": 6, "disagree": 0}, "mean_difference": 6.9, "mean_absolute_difference_as_percent_of_the_mean_size": 16.1, "mean_absolute_difference_in_changes_between_members_as_percent_of_their_mean_size": 4.8}, "CCSD(T) against ωB97M-V": {"on_each_member's_sign": {"agree": 4, "disagree": 0}, "on_each_pair's_order": {"agree": 6, "disagree": 0}, "mean_difference": 7.12, "mean_absolute_difference_as_percent_of_the_mean_size": 16.7, "mean_absolute_difference_in_changes_between_members_as_percent_of_their_mean_size": 11.6}}}, {"quantity": "the saddle point's enthalpy over the separate reactants at 298 K, in kJ/mol", "methods_and_checks": ["Single points, in Gaussian bases, on PBE0-D3(BJ) structures, with shared vibrational and spin–orbit terms. CCSD(T) is in a triple-zeta basis, with MP2's correction to quadruple zeta. A member may never have been made. The check that follows covers only the members that are marked as within it. A check on 9 measured activation energies (of β-hydride elimination from alkyls of B, Al and Ga, and of the decay of SiH4, Si2H6 and GeH4) missed its marks, as only 5 gave a saddle in PBE0. With ωB97M-V added for such saddles, 9 of the same cases give one, and ωB97M-V is off by a mean of 10 kJ/mol (6.3%), and most on Si2H6, whose saddle lies under its products. Its changes between like molecules are 83% off, and too few are clear for a verdict. Any complex of the two reactants isn't calculated here. Where a Lewis acid meets a base such as NH3 or H2O, the barrier from their complex can be higher by 100 kJ/mol or more."], "members": [{"member": "HF, which leaves F on the centre and gives H–Br", "ωB97M-V": 2.1, "PBE0-D3(BJ)": 2.5, "r²SCAN-D4": -9.0, "ωB97M(2)": 8.8, "CCSD(T)": 11.1}, {"member": "NH3, which leaves NH2 on the centre and gives H–Br", "ωB97M-V": 75.5, "PBE0-D3(BJ)": 69.0, "r²SCAN-D4": 68.4, "ωB97M(2)": 82.5, "CCSD(T)": 78.3}, {"member": "H2O, which leaves OH on the centre and gives H–Br", "ωB97M-V": 17.9, "PBE0-D3(BJ)": 19.0, "r²SCAN-D4": 13.6, "ωB97M(2)": 24.2, "CCSD(T)": 23.6}, {"member": "H2S, which leaves SH on the centre and gives H–Br", "ωB97M-V": 68.0, "PBE0-D3(BJ)": 52.4, "r²SCAN-D4": 54.5, "ωB97M(2)": 70.9, "CCSD(T)": 68.2}], "agreement": {"margin": 4.0, "all methods": {"on_each_member's_sign": {"agree": 3, "disagree": 1}, "on_each_pair's_order": {"agree": 6, "disagree": 0}}, "PBE0-D3(BJ) against ωB97M-V": {"on_each_member's_sign": {"agree": 3, "disagree": 0, "too_close_to_tell": 1}, "on_each_pair's_order": {"agree": 6, "disagree": 0}, "mean_difference": -5.15, "mean_absolute_difference_as_percent_of_the_mean_size": 14.4, "mean_absolute_difference_in_changes_between_members_as_percent_of_their_mean_size": 21.1}, "r²SCAN-D4 against ωB97M-V": {"on_each_member's_sign": {"agree": 3, "disagree": 0, "too_close_to_tell": 1}, "on_each_pair's_order": {"agree": 6, "disagree": 0}, "mean_difference": -9.0, "mean_absolute_difference_as_percent_of_the_mean_size": 22.0, "mean_absolute_difference_in_changes_between_members_as_percent_of_their_mean_size": 11.7}, "ωB97M(2) against ωB97M-V": {"on_each_member's_sign": {"agree": 3, "disagree": 0, "too_close_to_tell": 1}, "on_each_pair's_order": {"agree": 6, "disagree": 0}, "mean_difference": 5.73, "mean_absolute_difference_as_percent_of_the_mean_size": 14.0, "mean_absolute_difference_in_changes_between_members_as_percent_of_their_mean_size": 4.7}, "CCSD(T) against ωB97M-V": {"on_each_member's_sign": {"agree": 3, "disagree": 0, "too_close_to_tell": 1}, "on_each_pair's_order": {"agree": 6, "disagree": 0}, "mean_difference": 4.43, "mean_absolute_difference_as_percent_of_the_mean_size": 10.8, "mean_absolute_difference_in_changes_between_members_as_percent_of_their_mean_size": 10.8}}}]}